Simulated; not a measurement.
{"formula": "ZnSb2Te", "space_group": "R3m", "property": "spin–orbit splittings at the band edges", "method": {"name": "r²SCAN with spin–orbit coupling", "program": "dft", "known_error": "In our tests on 11 semiconductors with no atom heavier than tellurium, r²SCAN's split-off energies were typically 5% under the measured ones (in Carrier and Wei, arXiv:cond-mat/0403409), while its gaps are usually too narrow, and its spin splittings have had only one test against measurement (Sakano et al., arXiv:1205.3005)."}, "notes": ["The bands, and so the gap, were made self-consistent with spin–orbit coupling, with no atom moved.", "The remaining notes are on the crystal's structure and ground state.", "Without spin–orbit coupling, a narrow gap in r²SCAN+rVV10 of a compound of Sb, Te, Hg or Tl can be too wide as well as too narrow."], "structure": {"cell": {"a": 4.241, "c": 23.973}, "sites": [["Zn", "3a", 0, 0, 0], ["Sb", "3a", 0, 0, 0.1126], ["Sb", "3a", 0, 0, 0.8432], ["Te", "3a", 0, 0, 0.6296]], "relaxed_in": "r²SCAN+rVV10", "starting_structure": "a calculated one from the Alexandria database"}, "values": {"r²SCAN_gap_without_the_coupling_eV": 0.11, "r²SCAN_gap_with_the_coupling_eV": 0.0}, "ground_state": {"method": "r²SCAN+rVV10", "program": "dft", "energy_above_hull_meV_per_atom": 89, "magnetic_order": "none"}, "notes_on_the_results": {"notes": ["With the coupling any gap is under 0.05 eV in this functional, so there are no band edges to tell of.", "HSE06 with the coupling keeps a gap, of 0.10 eV."]}, "run_times": {"this_property": ["r²SCAN single point, 2 runs (4 atoms): 6 s (81 k-points) and 10 s (392 k-points) on 4 vCPUs (AMD EPYC).", "r²SCAN single point with band energies, 4 runs (4 atoms, 242 k-points): from 10 s (bands at 50 k-points) to 23 s (bands at 151 k-points) on 4 vCPUs (AMD EPYC), summing to 61 s.", "r²SCAN+SOC single point with band energies (4 atoms, 196 k-points, with a search for the band edges over many further k-points): 12 s on 16 vCPUs (AMD EPYC).", "Together these used 8.3 vCPU-minutes."]}}